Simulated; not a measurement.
{"formula": "Mg2Au3Bi", "space_group": "P4/mmm", "property": "optical response and colour of a metal", "method": {"name": "r²SCAN", "program": "dft", "known_error": "In our tests on 21 metals, its reflectance near 633 nm missed the measured one by 4 percentage points in the median, but by 19 to 28 in copper, TiN and AuAl₂, and in an earlier test by 38 in VN."}, "notes": ["The spectrum is that of independent particles, without local fields or spin–orbit coupling. The free electrons' damping isn't calculated, but taken as 0.1 eV. The transitions between bands are smeared by 0.1 eV, and their lifetimes, which would smooth peaks and dips, are left out.", "A reflectance is a flat surface's at normal incidence, and the colour is that of its mirror reflection in daylight. They and ε are means over polarisations. The film is free-standing and has that mean ε, and the sunlight is AM1.5G. The sphere is far smaller than the wavelength, and a value for a range is a mean over photon energy. The dip is the lowest clear local minimum from 390 to 750 nm, and its place is only rough.", "r²SCAN puts the filled d bands of Au too high, so any transitions from them begin too low, in a true metal by some tenths of an eV.", "The lowest plasmon is taken as the first energy at which ε₁ rises through zero with an ε₂ under 2, or under 5 if that zero is sharp. The strongest peak of energy loss can lie far higher. Over 8 eV ε₁ often grazes zero, so the plasmon can be many eV wide, and another zero could have counted. Its energy hasn't been tested against measurement."], "values": {"unscreened_plasma_energy_of_free_electrons_eV": 6.95, "least_unscreened_plasma_energy_over_polarisations_eV": 6.36, "polarisation_of_plasmon_and_onset": "across c", "lowest_plasmon_eV": 10.44, "interband_onset_eV": null, "reflectance_percent": {"450 nm": 72, "550 nm": 66, "633 nm": 74, "650 nm": 76}, "permittivity_at_633_nm": {"ε1": -18, "ε2": 20}, "dip_in_reflectance": {"wavelength_nm": 550, "reflectance_percent": 66}, "interband_ε2": {"0.5 eV": 44, "0.75 eV": 38, "1 eV": 32, "1.25 eV": 35, "1.5 eV": 45, "2 eV": 19, "3 eV": 10, "5 eV": 4.2}, "plasmonic_quality_−ε1/ε2_at_633_nm": 0.91, "colour_CIELAB": {"L*": 86, "a*": 4, "b*": -3, "C*": 5}, "sunlight_absorbed_by_an_opaque_piece_percent": 26, "daylight_through_a_10_nm_film_percent": 19, "width_of_hyperbolic_range_eV": 0.0, "absorption_of_a_small_sphere_in_water_um2_per_um3": {"400 to 700 nm": 12, "700 to 1350 nm": 3.0}, "mean_interband_ε2_from_800_to_2500_nm": 38}, "structure": {"cell": {"a": 3.383, "c": 10.356}, "sites": [["Mg", "2g", 0, 0, 0.1523], ["Au", "1c", 0.5, 0.5, 0], ["Au", "2h", 0.5, 0.5, 0.2902], ["Bi", "1b", 0, 0, 0.5]], "relaxed_in": "r²SCAN", "starting_structure": "a calculated one from the Alexandria database"}, "ground_state": {"method": "r²SCAN", "program": "dft", "energy_above_hull_meV_per_atom": 81, "magnetic_order": "none"}, "notes_on_the_results": {"notes": ["The free electrons' plasma energy is 6.95 eV (7.2 across c and 6.4 along c). The plasmon is given for light polarised across c, where the crystal conducts best. With the transitions between bands, the lowest plasmon lies at 10.44 eV, where that polarisation's ε₁ rises through zero and ε₂, with the free electrons' part, is 1.3.", "Up to 8 eV, the mean ε₂ of the transitions between bands has a local peak of 46 at 1.5 eV. For light polarised across c, the ε₂ of the transitions between bands is already over 1 at 0.3 eV, the lowest energy that is looked at, so no onset is given. A clear window, in which it stays under 1 just above the plasmon, is looked for only where the plasmon lies under 5 eV.", "At 633 nm, depending on the polarisation, it reflects 73% across c and 76% along c, a contrast of 3 points.", "The absorption of a small sphere of it in water has no strong, clear peak between 0.5 and 5 eV, but rises to 128 μm² per μm³ by 5 eV. The sphere's plasmon needs ε₁ near −3.5 and a small ε₂.", "From 1.20 eV to 1.44 eV, ε₁ is negative for one polarisation and positive for another. But to count as hyperbolic it has to be larger in size than ε₂ in both, and no such range is 0.05 eV wide. Within that stretch it comes nearest at 1.32 eV, where ε is −15 + 36i across c and 5.7 + 49i along c."]}, "run_times": {"this_property": ["r²SCAN single point with independent-particle optics (6 atoms, 486 k-points, 83 bands, k·p interpolation between the k-points): 46 s on 4 vCPUs (AMD EPYC)."]}}